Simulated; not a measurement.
{"formula": "Sc7Ir2Te2", "space_group": "Imm2", "property": "plasma frequency and Fermi velocity", "method": {"name": "r²SCAN", "program": "The DFT code and BoltzTraP2 26.3.1", "known_error": "In our tests on 28 metals, its plasma frequencies missed the measured ones by 13% in the median and were mostly too high, most of all in the magnets Fe and FeSn, at 1.7 and 2.6 times the measured."}, "notes": ["BoltzTraP2 interpolated the bands from 372 irreducible k-points. The sums over the Fermi surface are at 300 K, without spin–orbit coupling. The plasma frequency is Drude's, unscreened. All electrons are taken to have one mean free path λ, which isn't calculated. Correlations that make electrons heavier are left out."], "structure": {"cell": {"a": 3.781, "b": 14.469, "c": 8.878}, "sites": [["Sc", "2a", 0, 0, 0], ["Sc", "4d", 0, 0.1334, 0.4156], ["Sc", "4d", 0, 0.3123, 0.6353], ["Sc", "4d", 0, 0.3553, 0.2708], ["Ir", "4d", 0, 0.2342, 0.938], ["Te", "2a", 0, 0, 0.6625], ["Te", "2b", 0, 0.5, 0.7623]], "relaxed_in": "r²SCAN", "starting_structure": "a calculated one, made by putting other elements into a structure from the Materials Project or the Crystallography Open Database and relaxing it with the learned potential PET-OMat"}, "values": {"plasma_frequency_eV": 1.4, "rms_fermi_velocity_1e5_m_per_s": 1.76, "resistivity_times_mean_free_path_1e-16_ohm_m2": 48.3, "lowest_plasma_frequency_eV": 0.62, "highest_plasma_frequency_eV": 2.05, "resistivity_times_mean_free_path_along_best_axis_1e-16_ohm_m2": 24.0, "resistivity_times_mean_free_path_along_worst_axis_1e-16_ohm_m2": 226}, "ground_state": {"method": "r²SCAN", "program": "dft", "energy_above_hull_meV_per_atom": 6, "magnetic_order": "none"}, "notes_on_the_results": {"notes": ["The plasma frequency is 2.05 eV along a, 1.13 along c and 0.62 along b, with a root mean square of 1.40. On their own k-mesh, these sums have 0.54 states per eV and atom at the Fermi level.", "The resistivity times λ is 24.0 × 10⁻¹⁶ Ω m² along a, 62.0 along c and 226 along b, with a harmonic mean of 48.3."]}, "run_times": {"this_property": ["r²SCAN single point with band energies, 5 runs (11 atoms, 216 k-points): from 14 s (bands at 60 k-points) to 39 s (bands at 320 k-points) on 16 vCPUs (AMD EPYC), summing to 2.4 min.", "BoltzTraP2, band interpolation and Boltzmann transport, 3 runs (11 atoms): from 3 s (7 bands, 60 irreducible k-points) to 5 s (9 bands, 372 irreducible k-points) on 4 vCPUs (AMD EPYC), summing to 11 s.", "Together these used 40 vCPU-minutes."]}}